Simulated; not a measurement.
{"formula": "Zn3GeTe2F6", "space_group": "C2", "property": "electronic permittivity and Born charges", "method": {"name": "HSE06 perturbation theory, with the ions held, on the structure from r²SCAN", "program": "dft", "known_error": "In our tests of HSE06 on 19 crystals without moments, the electronic permittivity was typically 2% from the measured one, and at worst 35% too low."}, "notes": ["The indices and the reflectance, at normal incidence, hold well below the gap and above the vibrations, and the polarisability is by Clausius and Mossotti's relation. A single permittivity is a mean over directions, and the single index and the reflectance follow from the mean electronic permittivity. The principal indices are listed lowest first, and the birefringence is their spread.", "Tensors have x along a and y in the plane of a and b, and a Born tensor is that of the atom at its site's listed position, with a row for each direction of the field. An element's sites are numbered in the structure's order.", "The structure's stability wasn't tested in HSE06.", "The values leave out spin–orbit coupling.", "The remaining notes are on the crystal's structure and ground state.", "The gap of a halide in r²SCAN is typically 25 to 35% too narrow, by our tests.", "With spin–orbit coupling a gap in r²SCAN is usually too narrow, so it needn't be nearer the real one than the gap without."], "caution": "Some of these results are doubtful; see the notes after them.", "values": {"electronic_permittivity": 4.28, "refractive_index": 2.07, "principal_refractive_indices": [1.961, 2.037, 2.2], "birefringence": 0.239, "reflectance_below_the_gap": 0.121, "electronic_polarisability_Å3_per_formula_unit": 25.5, "electronic_permittivity_tensor": [[3.89, 0, 0.21], [0, 4.15, 0], [0.21, 0, 4.79]], "born_charges_e": [{"site": "Zn1", "mean": 1.94, "tensor": [[2.61, 0, 0.5], [0, 1.65, 0], [0.42, 0, 1.57]]}, {"site": "Zn2", "mean": 2.08, "tensor": [[1.54, 0.42, -0.05], [0.43, 2.18, 0.07], [0.03, 0.21, 2.52]]}, {"site": "Ge", "mean": 4.34, "tensor": [[4.52, 0, 0.19], [0, 4.76, 0], [0.4, 0, 3.74]]}, {"site": "Te", "mean": -1.21, "tensor": [[-0.71, 0.01, -0.16], [-0.16, -1.07, -0.02], [-0.22, -0.04, -1.84]]}, {"site": "F1", "mean": -1.39, "tensor": [[-1.16, 0.02, -0.06], [0.01, -1.67, -0.67], [-0.1, -0.71, -1.33]]}, {"site": "F2", "mean": -1.39, "tensor": [[-1.62, 0.53, -0.29], [0.48, -1.52, 0.37], [-0.23, 0.29, -1.04]]}, {"site": "F3", "mean": -1.24, "tensor": [[-1.61, -0.07, 0.22], [-0.04, -1.13, 0.06], [0.11, 0.06, -0.97]]}]}, "structure": {"cell": {"a": 12.852, "b": 7.032, "c": 4.533, "beta": 94.61}, "sites": [["Zn", "2a", 0, 0, 0], ["Zn", "4c", 0.2107, 0.3165, 0.7408], ["Ge", "2b", 0, 0.6191, 0.5], ["Te", "4c", 0.1774, 0.1258, 0.2256], ["F", "4c", 0.0609, 0.8078, 0.7347], ["F", "4c", 0.0611, 0.4366, 0.7352], ["F", "4c", 0.1108, 0.6253, 0.2918]], "relaxed_in": "r²SCAN", "starting_structure": "a calculated one from the Alexandria database"}, "ground_state": {"method": "r²SCAN", "program": "dft", "energy_above_hull_meV_per_atom": 44, "magnetic_order": "none"}, "notes_on_the_results": {"notes": ["Those differ slightly, which adds to the error of any difference between the runs, and can by itself fail a check.", "The field's k-mesh was a little too coarse. So HSE06's response is corrected by two thirds of the change that r²SCAN shows from that mesh to a converged one, since HSE06's electronic permittivity changed by about that share in our tests. Uncorrected, the mean electronic permittivity is 4.21."]}, "run_times": {"this_property": ["HSE06 single point (12 atoms, 24 k-points): 30 s on 16 vCPUs (Intel Xeon).", "HSE06 DFPT permittivity and Born charges with their ground state (12 atoms, 24 k-points): 13 min on 16 vCPUs (Intel Xeon).", "r²SCAN DFPT permittivity and Born charges with their ground state (12 atoms, 24 k-points): 32 s on 16 vCPUs (AMD EPYC).", "r²SCAN DFPT permittivity and Born charges with their ground state (12 atoms, 75 k-points, further k-points of its own for the field's response): 87 s on 16 vCPUs (Intel Xeon).", "Together these used 4.2 vCPU-hours."]}}